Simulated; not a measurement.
{"property": "capture of carriers at a defect's level", "host": "β-Ga₂O₃", "formula": "Ga2O3", "space_group": "C2/m", "defect": "Te on a site of O", "symbol": "Te_O", "level": "(+6/+5)", "lies_on": "site 1 of O's 3 kinds (3 Ga at a mean 1.91 Å in the crystal)", "method": "Every value is calculated by DFT, and not measured, in our plane-wave PAW DFT code. Each is under its method's name: the screened hybrid HSE06; DD-r²SCAN, which is r²SCAN with a share of 1/ε∞ = 0.265 of unscreened exact exchange; the middle-range hybrid HISS; or plain r²SCAN, whose gap is too narrow. The cell has 170 sites, on r²SCAN's lattice, with one mean-value k-point and smooth cutoffs centred on 510 eV (HSE06 and HISS) and 540 eV (DD-r²SCAN and r²SCAN). Each charge's start came from a search of many sites, shapes and spins in r²SCAN and HSE06. HSE06 relaxed those starts. To find two states that a downhill path joins, one charge's structure is then given the other charge and relaxed. Each method relaxed both states at those spins, and followed each along the line through the minima, with closed shells kept unpolarised. Lower electronic states were searched for at both minima's structures, and not at the other points. The points take a looser SCF tolerance than the default, which moved a test's energy by under 0.2 meV. Where the carrier leaves its orbital on the defect, the difference of the two curves is extended as a straight line. Levels have Kumagai and Oba's correction (Phys. Rev. B 89, 195205), and count from that method's own band edges. The ions beyond the cell are added, as a second vibration that a point charge displaces, to the relaxation energies, Huang–Rhys factors, light, barriers and cross-sections. Cross-sections follow Alkauskas, Yan and Van de Walle (Phys. Rev. B 90, 075202), on each method's anharmonic curves. All take HSE06's electron–phonon coupling with the bands within 26 meV of the edge, uncorrected for the cell's charge, and a point charge's Sommerfeld factor at HSE06's harmonic mean mass. That analysis is by our own code. There is no spin–orbit coupling, dispersion term, vibrational entropy or narrowing of the gap by vibrations.", "lab_check": {"result": "This kind missed most of the marks that were set before it was compared with measurements. Only its levels passed. The figures are HSE06's, mostly for Si, Ge and GaN, and no gate oxide or silicon nitride was checked.", "levels": "Passed in HSE06 and DD-r²SCAN, and missed in the other two. 55 of 57 were found, and missed by 0.13 eV on average (10% of the gap), and by up to 0.67. DD-r²SCAN's missed by 0.13, HISS's by 0.18 and r²SCAN's by 0.28. Differences within a host missed by 0.14 eV, which is 90% of their mean size, though those over 0.2 eV had the right sign in 93% of pairs. The only three in oxides (Ga₂O₃ and ZnO) were all about 0.4 eV too shallow (34 to 71% of their depth). HSE06's gaps of GaN and AlN are 8% too narrow, and the other hybrids' 5 to 16% too wide. Oxides' gaps may be further off.", "relaxation_energies": "Missed. 20 were too large by 0.17 eV on average (53% of the measured mean), as an offset and not a factor, and the other hybrids' were larger still. In GaN about 0.07 eV of that comes from how the measured ones are defined. Changes within a host were good to 28%, and those over 0.1 eV had the right sign in 96% of pairs. Ten phonon energies were 37% too low, largely as they leave out the ions beyond the cell.", "light": "Missed. All 16 energies were too low, by 0.45 eV on average (17%; DD-r²SCAN's missed by 12% and HISS's by 11%) and by up to 1.3 in ZnO, though changes over 0.2 eV within a host all had the right sign. Ten widths in GaN were within 11% on average, but their order was unreliable.", "cross_sections": "Missed badly. 30 of 44 got a value. The 16 that release under three times their relaxation energy were off by a median factor of 10, and by up to 10⁵. The other 14 were off by a median factor of about 6,000, and by up to 10¹⁰ or more, nearly all too low, as were all 7 at attractive centres.", "barriers": "Missed. The cross-sections' own had a value for only 11, which missed by 0.02 eV on average, or as much as their size. Of the 16 classical barriers on the curves, 8 were under 0.1 eV, and the rest were 0.12 to 2.3 eV. So a high barrier or a small cross-section here doesn't show that the real capture is slow."}, "known_error": "A random sample, of 69 levels of 25 defects, was repeated in HSE06 in a cell about twice as large, at one k-point. In gaps over 2 eV the levels moved by 0.3% of the gap on average, the relaxation energies by 1.5% of their mean and the barriers by 5% of theirs. In narrower gaps those were 1.3%, 7% and 27%, the last mostly in a few cases. Cross-sections typically moved under twofold, but at worst by over 10⁵ (in Ge). By the later, fuller set of those repeats, about one in nine distances between the minima, and one in seven Huang–Rhys factors, moved by 10% or more. Searching 26 crossings in all coordinates changed their barriers by about 20% of their mean, and lowered 5 by over 0.1 eV. In a small cell, VASP's HSE06 repeated 172 sums of the two relaxation energies to 0.3% of their mean in the wider gaps, and to 0.5% in the narrower. In one more it ended in another electronic state, and was 55% higher. A barrier that rests on an extended curve is rough. Searching 47 defects again, with three times the random moves, found a state that was over 0.1 eV lower at 5 of their 154 stable charges (3%), all in oxides.", "definitions": "Q is the mass-weighted distance along the straight line from the higher charge's minimum (x = 0) to the lower's (x = 1). A charge's relaxation energy is its energy at the other's structure above its own minimum. Its phonon energy is from the cell's curvature along Q about that minimum, and its Huang–Rhys factor counts the phonons in its relaxation. A barrier on the curves is the least classical energy at which the two states meet, with the carrier at its band's edge. Tunnelling or a crossing off the line can make a real activation energy far lower, and a repulsive centre's field adds to it. Marcus's is (released − λ)²/4λ, for the mean relaxation energy λ, where the two are within twofold. A capture is inverted if it releases more than the final charge's relaxation energy. Light's energies are vertical ones, between the level and that band's edge. They're given where they lie in the gap and both charges keep the carrier on the defect, and don't show that it glows. A width is at half height, for a Gaussian. It takes one vibration along the line for all those in the cell, and so is narrower than they would give wherever soft and stiff ones both take part. A cross-section is for direct capture by many phonons alone, into one final structure, and is the coefficient over √(3kT/m), with the density-of-states mass. It leaves out capture through excited or hydrogen-like states, other vibrations, Auger capture and light, so a real one can be far larger. The carrier is taken to be in its band, though many oxides trap holes by themselves. A host's atom between the sites, with an empty site beside it, has sometimes just swung aside by about 1 Å, with its bonds whole. A small v is a vacancy.", "notes_with_values_in_HSE06_unless_they_name_another_method": ["In this host HSE06 traps a hole with no defect, about 0.24 eV from its band's edge. So a defect binds one only by as much as its level is deeper than that.", "Some of these results are doubtful; see the notes after them."], "band_gap_eV": {"HSE06": 4.21, "DD-r²SCAN": 5.54, "HISS": 5.39, "r²SCAN": 3.02}, "level_above_valence_band_eV": {"HSE06": 1.5, "DD-r²SCAN": 2.21, "HISS": 2.27, "r²SCAN": 0.53}, "distance_between_the_minima_u½Å": {"HSE06": 3.75, "DD-r²SCAN": 3.91, "HISS": 4.04, "r²SCAN": 3.69}, "longest_move_of_an_atom_Å": {"HSE06": 0.45, "DD-r²SCAN": 0.48, "HISS": 0.5, "r²SCAN": 0.43}, "part_of_each_relaxation_energy_from_ions_beyond_the_cell_eV": 0.3, "states": [{"charge": 6, "net_spin_μB": 0, "structure_in_HSE06": "One Ga lies between the sites, with 6 O at 1.83 to 2.22 Å, 1 Ga at 2.47 Å and 1 Te at 3.03 Å. One O lies between the sites, with 2 Ga at 1.91 to 1.96 Å and 1 Te at 2.06 Å. One Te lies between the sites, with 4 O at 1.89 to 2.10 Å and 4 Ga at 2.92 to 3.06 Å. A 4-fold site of Ga is empty, 1.53 Å from the Ga, 2.62 Å from the O and 1.58 Å from the Te. A 3-fold site of O is empty, 3.33 Å from the Ga, 2.14 Å from the O and 1.27 Å from the Te. A 3-fold site of O is empty, 4.55 Å from the Ga, 1.01 Å from the O and 3.05 Å from the Te.", "relaxation_energy_eV": {"HSE06": 1.86, "DD-r²SCAN": 2.06, "HISS": 2.19, "r²SCAN": 1.62}, "phonon_energy_meV": {"HSE06": 42, "DD-r²SCAN": 44, "HISS": 44, "r²SCAN": 40}, "Huang_Rhys_factor": {"HSE06": 41.0, "DD-r²SCAN": 44.0, "HISS": 46.0, "r²SCAN": 36.0}}, {"charge": 5, "net_spin_μB": 1, "structure_in_HSE06": "One Ga lies between the sites, with 6 O at 1.83 to 2.23 Å, 1 Ga at 2.50 Å and 1 Te at 2.96 Å. One Te lies between the sites, with 4 O at 1.95 to 2.40 Å and 5 Ga at 2.94 to 3.09 Å. A 4-fold site of Ga is empty, 1.48 Å from the Ga and 1.57 Å from the Te. A 3-fold site of O is empty, 3.30 Å from the Ga and 1.16 Å from the Te. The two empty sites are 1.83 Å apart. Those two atoms are 2.96 Å apart. Of the host's other atoms, these have drawn apart: Ga–O from 1.94 to 3.06 Å.", "relaxation_energy_eV": {"HSE06": 1.64, "DD-r²SCAN": 1.77, "HISS": 1.81, "r²SCAN": 1.52}, "phonon_energy_meV": {"HSE06": 30, "DD-r²SCAN": 31, "HISS": 31, "r²SCAN": 30}, "Huang_Rhys_factor": {"HSE06": 48.0, "DD-r²SCAN": 51.0, "HISS": 53.0, "r²SCAN": 45.0}}], "electron_capture": {"reaction": "Te_O(+6) + e⁻ → Te_O(+5)", "centre": "attractive", "energy_released_eV": {"HSE06": 2.71, "DD-r²SCAN": 3.33, "HISS": 3.12, "r²SCAN": 2.49}, "barrier_rests_on_an_extended_curve_in": "HSE06, DD-r²SCAN, HISS and r²SCAN", "barrier_on_the_curves_eV": {"r²SCAN": "0.2 to 0.4, by where the extension begins"}, "Marcus's_barrier_eV": {"HSE06": 0.13, "DD-r²SCAN": 0.26, "HISS": 0.15, "r²SCAN": 0.13}, "emitted_light_eV": {"HSE06": 1.07, "DD-r²SCAN": 1.56, "HISS": 1.3, "r²SCAN": 0.97}, "its_width_at_0_K_eV": {"HSE06": 0.52, "DD-r²SCAN": 0.53, "HISS": 0.53}, "absorbed_light_that_frees_the_carrier_eV": {"DD-r²SCAN": 5.4, "HISS": 5.31}, "doubts_on_the_cross_section": "An attractive centre often captures much faster through its hydrogen-like states.", "direct_multiphonon_cross_section_at_300_K_cm²": {"HSE06": 6.6e-16, "DD-r²SCAN": 9.3e-19, "HISS": 4.1e-17}, "its_range_among_the_hybrids_in_decades": 2.9, "in_HSE06": {"coupling_eV_per_u½Å": 0.038, "coupling_taken_at": "Te_O(+5)", "Sommerfeld_factor_at_300_K": 46.0, "coefficient_at_300_K_cm³_per_s": 1.5e-08, "cross_section_cm²": {"150 K": 5.1e-16, "450 K": 1.3e-15}, "its_activation_energy_near_300_K_eV": 0.03}}, "hole_capture": {"reaction": "Te_O(+5) + h⁺ → Te_O(+6)", "centre": "repulsive", "energy_released_eV": {"HSE06": 1.5, "DD-r²SCAN": 2.21, "HISS": 2.27, "r²SCAN": 0.53}, "barrier_on_the_curves_eV": {"HSE06": 0.02, "DD-r²SCAN": 0.0, "HISS": 0.0}, "Marcus's_barrier_eV": {"HSE06": 0.01, "DD-r²SCAN": 0.01, "HISS": 0.01, "r²SCAN": 0.17}, "emitted_light_eV": {"DD-r²SCAN": 0.15, "HISS": 0.08}, "absorbed_light_that_frees_the_carrier_eV": {"HSE06": 3.14, "DD-r²SCAN": 3.98, "HISS": 4.09, "r²SCAN": 2.05}, "doubts_on_the_cross_section": "A point charge overstates the repulsion of so heavy or weakly screened a carrier.", "direct_multiphonon_cross_section_at_300_K_cm²": {"HSE06": "under 1e-24", "DD-r²SCAN": "under 1e-24", "HISS": "under 1e-24", "r²SCAN": "under 1e-24"}, "in_HSE06": {"coupling_eV_per_u½Å": 0.0026, "coupling_taken_at": "Te_O(+6)", "Sommerfeld_factor_at_300_K": 4.4e-18}}, "agreement_between_methods": {"the_level_lies": {"in the gap's lower half": "HSE06, DD-r²SCAN, HISS and r²SCAN"}, "the_lower_barrier_on_the_curves_is": {"the hole's": "HSE06, DD-r²SCAN and HISS"}, "the_electron's_capture_is": {"inverted": "HSE06, DD-r²SCAN, HISS and r²SCAN"}, "the_hole's_capture_is": {"not inverted": "HSE06 and r²SCAN", "inverted": "DD-r²SCAN and HISS"}, "range_of_λ_among_the_hybrids_as_percent_of_its_mean": 14}, "atoms_in_HSE06": {"orbital_that_takes_the_carrier": "By Löwdin's projections at x = 0.5 and one k-point, which can make like atoms differ, it has 54% on Te1 (mostly p) and 17% on O2 (mostly p), and 1% on the half of the atoms that is furthest from the defect.", "bonds_and_near_distances_that_change_most_Å_from_+6_to_+5": ["O2–Te1 1.894 → 2.397", "Ga6–O2 2.551 → 2.076", "Ga7–O2 2.326 → 2.048", "Ga5–O2 2.522 → 2.325", "Ga1–O6 2.011 → 2.135", "O10–Ga8 2.306 → 2.189"], "columns": "atom | place at x = 0, in Å from the defect's middle | move to x = 1, in Å | moments at x = 0 and 1, in μB | Bader charges likewise", "nearest_atoms": ["Ga1 | -1.12 -0.95 -2.07 | 0.14 -0.01 -0.02 | 0.00 0.01 | 2.01 2.00", "O1 | 0.27 1.22 0.68 | -0.01 0.11 0.09 | 0.00 0.03 | -1.28 -1.28", "Te1 | 0.96 -0.64 0.10 | -0.09 0.06 0.09 | 0.00 0.51 | 2.39 1.76", "O2 | 0.80 -0.73 -1.78 | 0.14 -0.14 -0.41 | 0.00 0.17 | -1.28 -1.30", "O3 | -1.42 -2.38 -0.97 | 0.03 -0.01 -0.04 | 0.00 0.01 | -1.33 -1.33", "O4 | -1.52 0.55 -1.09 | 0.06 -0.01 -0.04 | 0.00 0.03 | -1.32 -1.32", "Ga2 | -0.44 2.01 -0.91 | 0.02 0.01 0.03 | 0.00 0.01 | 1.99 1.99", "O5 | 2.55 0.41 -0.09 | -0.05 0.03 -0.02 | 0.00 0.03 | -1.27 -1.26", "Ga3 | -0.44 0.73 2.44 | 0.01 0.00 0.05 | 0.00 0.02 | 2.01 2.00", "O6 | -2.99 -0.93 -2.81 | -0.01 0.01 0.03 | 0.00 0.00 | -1.35 -1.35", "O7 | 2.43 -2.12 -0.16 | -0.07 0.00 0.01 | 0.00 0.01 | -1.30 -1.30", "O8 | -0.82 -2.25 -3.69 | -0.03 0.00 -0.05 | 0.00 0.00 | -1.34 -1.34", "O9 | -0.83 0.50 -3.72 | -0.01 0.00 -0.05 | 0.00 0.00 | -1.34 -1.34", "Ga4 | -0.33 -2.60 2.40 | 0.02 0.00 0.01 | 0.00 0.01 | 2.00 1.99", "O10 | 1.59 -2.30 2.77 | 0.02 -0.06 0.07 | 0.00 0.03 | -1.33 -1.33", "Ga5 | 3.31 -0.93 -1.61 | -0.13 0.00 0.01 | 0.00 0.00 | 2.02 2.04", "Ga6 | 1.19 -2.51 -3.57 | 0.01 0.09 0.03 | 0.00 0.01 | 2.03 2.05", "Ga7 | 1.17 0.70 -3.57 | 0.01 -0.08 0.00 | 0.00 0.00 | 2.04 2.05", "O11 | 1.47 -0.90 -4.54 | 0.08 0.00 -0.13 | 0.00 0.01 | -1.31 -1.32", "Ga8 | 1.48 -3.98 4.35 | 0.01 0.02 -0.01 | 0.00 0.00 | 2.05 2.05"]}, "curves_in_HSE06": {"columns": "x | Q in u½Å | the cell's energy in eV above its own minimum, of Te_O(+6) | of Te_O(+5). Brackets mark a point that the curve leaves out, as one charge's electrons are changing their state there or before it, and a dash one that wasn't obtained.", "points": ["-0.72 | -2.71 | 2.648 | –", "-0.57 | -2.12 | 1.444 | –", "-0.40 | -1.50 | 0.637 | –", "-0.25 | -0.94 | 0.222 | (1.854)", "0.00 | 0.00 | 0.000 | 1.341", "0.25 | 0.94 | 0.153 | 0.762", "0.50 | 1.88 | 0.518 | 0.347", "0.75 | 2.81 | 1.001 | 0.090", "1.00 | 3.75 | 1.561 | 0.000", "1.32 | 4.94 | 2.386 | 0.169", "1.58 | 5.94 | 3.263 | 0.648", "1.82 | 6.82 | 4.309 | 1.457", "2.04 | 7.64 | (5.643) | 2.667"]}, "host_crystal": {"primitive_cell_Å": ["0.0000 3.0398 0.0000", "-1.3888 0.0000 5.6410", "6.1283 -1.5199 0.0022"], "supercell_matrix": [[-2, -2, -1], [-4, 1, 0], [1, -1, -2]], "nearest_image_Å": 12.6, "means_over_directions_in_r²SCAN": {"optical_permittivity": 3.78, "static_permittivity": 11.0, "mean_longitudinal_optical_phonon_meV": 80}, "masses_of_one_band_and_valley_in_HSE06": {"electron": {"density_of_states": 0.27, "harmonic_mean": 0.27}, "hole": {"density_of_states": 3.7, "harmonic_mean": 3.6}}}, "notes_on_the_results": {"notes_with_values_in_HSE06_unless_they_name_another_method": ["This Te_O(+6) lies 0.27 eV above the lowest that was found at that charge, which lies on site 2 of O's 3 kinds (4 Ga at a mean 2.01 Å in the crystal). The level between the two charges' lowest states, which needs a change of site, is at 1.77 eV from the valence band's edge.", "In Te_O(+6), Te has left its site.", "The search for starts, in HSE06 or r²SCAN, met a state well under its own lowest Te_O(+6), at this charge or another, in which the host had rearranged further or another defect had formed. That state wasn't taken as a start.", "In Te_O(+5), Te has left its site.", "Te_O(+5) is never the lowest charge (a negative U), by at least 0.35 eV: +6 and +4 are equal at 1.42 eV from the valence band's edge, though their lowest states and its own aren't all on one kind of site.", "The search for starts, in HSE06 or r²SCAN, met a state well under its own lowest Te_O(+5), at this charge or another, in which the host had rearranged further or another defect had formed. That state wasn't taken as a start.", "In HSE06, DD-r²SCAN, HISS and r²SCAN the charge correction of Te_O(+6) is large or fits poorly, so the level is less sure.", "In HSE06, DD-r²SCAN, HISS and r²SCAN the charge correction of Te_O(+5) is large or fits poorly, so the level is less sure.", "In r²SCAN the range of the electron's barrier includes an extension from a point at which two orbitals seem to mix, which tends to be too high.", "In r²SCAN the carrier changes its orbital on the defect between the minima. The curves keep to one orbital, so barriers beyond that change are less sure."]}, "run_times": ["HSE06 relaxation and search for lower electronic states in our DFT code, 4 runs (170 atoms): 19 to 28 s each on one H200.", "HSE06 in our DFT code: both charges' relaxations, the points of both curves, and the searches for lower electronic states (170 atoms): 163 s on one H200.", "HSE06 relaxation of the perfect supercell, and band edges in the primitive cell, in our DFT code (170 atoms): 19 s on one H200.", "HSE06 electron–phonon couplings with the band edges in our DFT code (170 atoms): 145 s on one H200.", "DD-r²SCAN in our DFT code: both charges' relaxations, the points of both curves, and the searches for lower electronic states (170 atoms): 200 s on one H200.", "DD-r²SCAN relaxation of the perfect supercell, and band edges in the primitive cell, in our DFT code (170 atoms): 17 s on one H200.", "HISS in our DFT code: both charges' relaxations, the points of both curves, and the searches for lower electronic states (170 atoms): 228 s on one H200.", "HISS relaxation of the perfect supercell, and band edges in the primitive cell, in our DFT code (170 atoms): 51 s on one H200.", "r²SCAN in our DFT code: both charges' relaxations, the points of both curves, and the searches for lower electronic states (170 atoms): 665 s on 32 vCPUs (Intel Xeon).", "r²SCAN relaxation of the perfect supercell, and band edges in the primitive cell, in our DFT code (170 atoms): 20 s on 32 vCPUs (AMD EPYC)."]}